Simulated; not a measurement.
{"formula": "BaZnOS", "space_group": "Cmcm", "property": "relaxed structure and ground state", "method": {"name": "LDA", "program": "dft", "in_general": "The crystal is relaxed with density functional theory in a plane-wave PAW code, using LDA, the local density approximation, with spin. DFT starts from a learned potential's guess (PET-MAD or PET-OMat) where that lies near the starting structure, and from the starting structure too where the guess goes far. A few collinear magnetic orders are tried wherever a moment survives, and the relaxation keeps the starting symmetry unless such an order lowers it. All this is at 0 K, for perfectly ordered crystals, without zero-point energy, spin–orbit coupling, a Hubbard U or long-range dispersion forces.", "caveats": ["Its PAW files were made for PBE, and in tests two programs' LDA formation energies typically differed by 0.01 eV per atom, and by 0.02 in oxides."]}, "values": {"volume_Å3_per_atom": 18.22, "density_g_per_cm3": 5.71, "formation_energy_eV_per_atom": -2.008, "band_gap_eV": 2.02, "least_direct_gap_eV": 2.46, "magnetic_order": "none"}, "structure": {"cell": {"a": 3.869, "b": 12.601, "c": 5.979}, "sites": [["Ba", "4c", 0, 0.3938, 0.25], ["Zn", "4c", 0, 0.0996, 0.25], ["O", "4a", 0, 0, 0], ["S", "4c", 0, 0.6953, 0.25]], "relaxed_in": "LDA", "starting_structure": "a measured one from the Crystallography Open Database", "before_relaxation": {"space_group": "Cmcm", "cell": {"a": 3.962, "b": 12.854, "c": 6.117}, "sites": [["Ba", "4c", 0, 0.3921, 0.25], ["Zn", "4c", 0, 0.0978, 0.25], ["O", "4a", 0, 0, 0], ["S", "4c", 0, 0.6939, 0.25]]}}, "measured": ["Measured at 240 K: a = 3.962 Å, b = 12.854 Å and c = 6.117 Å (Broadley et al., Inorganic Chemistry, 2005; COD 4310117). The relaxed volume is 6.4% smaller. In the measured cell, the relaxed fractional coordinates put every atom within 0.03 Å of its measured place."], "notes_on_the_results": {"notes": ["Relaxed BaZnOS: space group Cmcm, 8 atoms in the primitive cell, 18.22 Å³ per atom, 5.71 g/cm³", "Neighbours: Ba has 4 O at 2.79 Å and 4 S (2 at 3.16 and 2 at 3.19 Å) [1 more S at 3.80 Å]. Zn has 2 O at 1.95 Å (100° apart) and 2 S at 2.28 Å [ZnO₂S₂ tetrahedron, angles 100 to 116°]. O has 2 Zn at 1.95 Å (180° apart) and 4 Ba at 2.79 Å. S has 2 Zn at 2.28 Å (116° apart) and 4 Ba (2 at 3.16 and 2 at 3.19 Å). The shortest Ba–Zn distance is 3.24 Å, Ba–Ba 3.87 Å and Zn–Zn 3.87 Å.", "Formation energy: −2.008 eV per atom, from bcc Ba (space group Im-3m), hcp Zn (space group P6_3/mmc), O₂ molecules and orthorhombic S₈ (space group Fddd).", "Magnetism: no moments survive from a start with parallel spins.", "Band gap (LDA): 2.02 eV, indirect, from Γ to the zone-boundary point k = (0, 1, 0). The least direct gap is 2.46 eV, at Γ. Here k is in the reciprocal axes of the conventional cell."]}, "run_times": {"this_calculation": ["LDA single point, 2 runs (8 atoms): 8 s (60 k-points, spin-polarised) and 13 s (320 k-points) on 4 vCPUs (Intel Xeon).", "LDA relaxation (8 atoms, 60 k-points, 6 steps): 10 s on 4 vCPUs (Intel Xeon).", "LDA single point with band energies, 3 runs (8 atoms, 72 k-points): from 9 s to 14 s (both of those: bands at 8 k-points) on 4 vCPUs (Intel Xeon), summing to 36 s.", "Together these used 4.5 vCPU-minutes."]}}